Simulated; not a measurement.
{"material": "Sc5Rh2In4", "space_group": "Pbam (55)", "method": "Plane-wave PAW DFT in our DFT code, on a perfect, fully ordered crystal, which may really be disordered, or stable only at another pressure or temperature. The main method, r²SCAN, relaxed it at 0 K within its space group, and searched its primitive cell for a lower electronic or magnetic state. Its Fermi surface is in r²SCAN, PBEsol, LAK (the meta-GGA of Lebeda, Aschebrock and Kümmel), HSE06 and r²SCAN with spin–orbit coupling, all from that structure and any moments, with no further search. Spin–orbit coupling is left out unless it's named. The interpolated bands were cut into sheets at a row of energies, for a thermal mean at 295 K, and Chambers's formula was summed over the electrons' semiclassical orbits on them, without magnetic breakdown. Except in any section on phonons, the scattering isn't calculated. Every state is assumed to have either the same mean free path λ or the same relaxation time, whose size then cancels from the weak-field Hall coefficient. In r²SCAN, PBEsol, LAK, HSE06 and r²SCAN with spin–orbit coupling the sheets are the program's coarser ones, since the run with the usual ones failed. The Hall tensors for assumed scattering in r²SCAN, PBEsol, LAK, HSE06 and r²SCAN with spin–orbit coupling, at 295 K, and any bands' parts of them, come instead from further runs, in which our own code summed the weak-field limit of Chambers's formula over the sheets' triangles, with no orbits. Those sheets were cut at the usual accuracy, though in PBEsol, LAK, HSE06 and r²SCAN with spin–orbit coupling without the program's optional refinement.", "definitions": "The Hall tensor R is that of E = (R B) × J, and is negative for electrons. Its mean is a third of its trace. The Hall density is 1/|eR|, from that mean, and counts the carriers only for a single round pocket. ρλ is the resistivity times an equal path, and its mean is that of the mean conductivity. The Hall mobility is the size of the mean R over the mean resistivity, so in an anisotropic metal it mixes directions. It's left out where the anisotropy is extreme, or puts it above the mobility for every choice of axes. The ballistic conductance is per area of the named plane. x lies along a, y in the plane of a and b, and z at right angles to both.", "tests": "Our tests, as shares of a Hall tensor's largest component (or of 0.5e-10 m³/C, if that is more), for assumed scattering: in the main method, finer meshes and sheets moved about 4,000 metals' tensors at 0 K by a median 0.3%, about one in 100 by over 10%, and the worst by 56%. Our own sum over the triangles stands in for the orbits where the usual sheets failed, where ρλ differs over tenfold between directions, or where the tensors at 0 and 295 K lie very far apart. In PBEsol, VASP with BoltzTraP2 repeated 131 cells of up to 8 atoms within a median 2.5% for equal paths and 5% for equal times, though a tenth were over about 20% off, and the worst 73%. The finer settings moved the mean transverse magnetoresistance at 100 T nm by a median 0.3% of itself and up to 20%, where it's over 0.001%. HSE06's k-mesh is twice as coarse as the others', and neither it nor the phonons' meshes were tested.", "lab_check": "Our Hall coefficients missed their lab check, which was fixed beforehand for equal paths. In 15 nonmagnetic compounds at room temperature, two of them silicides and none an aluminide, the main method's differed from the measured ones by a median 59%, with one sign wrong, and 5 of 14 elements' signs were wrong too. For equal times the compounds' differed by 57%, with no sign wrong. With the phonons' own scattering they differed by 39%, with no sign wrong, in the 14 that gave a value. Most of the measurements are of films or were read off figures, and three doubtful ones were left out. Other studies of three of our worst misses, which we looked for only afterwards, differ from those used by up to tenfold and lie nearer to ours, so these figures may overstate our errors up to twofold.", "series": ["Crystals in Pbam with 4+4 In, 4 Rh and 2+4+4 X in the primitive cell: Hall coefficients"], "doubts": ["Some of these results are doubtful; see the notes after them."], "with_the_phonons'_scattering": "Its phonons weren't calculated, so its stability is unchecked too.", "Hall_coefficient_at_295_K_for_assumed_scattering_1e-10_m3_C": {"r²SCAN": {"equal_mean_free_paths": {"field along a": 0.68, "field along b": 0.847, "field along c": -4.74, "mean": -1.07}, "equal_relaxation_times": {"field along a": -0.315, "field along b": -0.69, "field along c": -5.28, "mean": -2.09}}, "PBEsol": {"equal_mean_free_paths": {"field along a": -0.807, "field along b": 1.31, "field along c": -5.88, "mean": -1.79}, "equal_relaxation_times": {"field along a": -1.2, "field along b": -0.376, "field along c": -6.72, "mean": -2.77}}, "LAK": {"equal_mean_free_paths": {"field along a": -0.036, "field along b": 0.557, "field along c": -5.31, "mean": -1.6}, "equal_relaxation_times": {"field along a": -1.11, "field along b": -0.735, "field along c": -6.8, "mean": -2.88}}, "HSE06": {"equal_mean_free_paths": {"field along a": 1.63, "field along b": 0.584, "field along c": -3.51, "mean": -0.432}, "equal_relaxation_times": {"field along a": 0.436, "field along b": -0.625, "field along c": -2.53, "mean": -0.907}}, "r²SCAN with spin–orbit coupling": {"equal_mean_free_paths": {"field along a": 0.501, "field along b": 1.3, "field along c": -5.66, "mean": -1.28}, "equal_relaxation_times": {"field along a": 0.048, "field along b": -0.094, "field along c": -6.19, "mean": -2.08}}}, "its_mean_for_equal_paths": {"sign": "All 5 methods with a value have it negative, though they share that assumption.", "range_across_methods_1e-10_m3_C": 1.36, "as_percent_of_their_mean_size": 110.0}, "from_that_mean": {"r²SCAN": {"sign": "as of electrons", "Hall_density_1e22_per_cm3": 5.84, "Hall_density_per_atom": 1.19, "Hall_mobility_for_each_nm_of_path_cm2_V_s": 0.471}, "PBEsol": {"sign": "as of electrons", "Hall_density_1e22_per_cm3": 3.48, "Hall_density_per_atom": 0.713, "Hall_mobility_for_each_nm_of_path_cm2_V_s": 0.781}, "LAK": {"sign": "as of electrons", "Hall_density_1e22_per_cm3": 3.91, "Hall_density_per_atom": 0.801, "Hall_mobility_for_each_nm_of_path_cm2_V_s": 0.707}, "HSE06": {"sign": "as of electrons", "Hall_density_1e22_per_cm3": 14.5, "Hall_density_per_atom": 2.96, "Hall_mobility_for_each_nm_of_path_cm2_V_s": 0.193}, "r²SCAN with spin–orbit coupling": {"sign": "as of electrons", "Hall_density_1e22_per_cm3": 4.86, "Hall_density_per_atom": 0.994, "Hall_mobility_for_each_nm_of_path_cm2_V_s": 0.556}}, "by_band_in_r²SCAN_for_equal_paths": {"about": "The bands near the Fermi level, upwards in energy, but for those with next to no part. Two that a screw axis sticks together on a face of the zone count as one.", "bands": [{"percent_of_the_conductivity": 1.1, "part_of_the_mean_Hall_coefficient_1e-10_m3_C": 0.719}, {"percent_of_the_conductivity": 32.1, "part_of_the_mean_Hall_coefficient_1e-10_m3_C": 2.43}, {"percent_of_the_conductivity": 19.3, "part_of_the_mean_Hall_coefficient_1e-10_m3_C": -0.25}, {"percent_of_the_conductivity": 45.8, "part_of_the_mean_Hall_coefficient_1e-10_m3_C": -2.96}, {"percent_of_the_conductivity": 1.7, "part_of_the_mean_Hall_coefficient_1e-10_m3_C": -1.01}]}, "magnetoresistance": {"about": "The rise of the resistivity in a field, in % and to no finer than 0.001, for equal paths. It depends only on the field times the path. A mean is over fields and currents along x, y and z. These values have no lab check.", "transverse_mean": {"r²SCAN": {"100 T nm": 2.6, "1000 T nm": 48.0}, "PBEsol": {"100 T nm": 2.6, "1000 T nm": 50.0}, "LAK": {"100 T nm": 2.6, "1000 T nm": 48.0}, "HSE06": {"100 T nm": 2.5, "1000 T nm": 48.0}, "r²SCAN with spin–orbit coupling": {"100 T nm": 4.5, "1000 T nm": 87.0}}, "longitudinal_mean": {"r²SCAN": {"100 T nm": 1.2, "1000 T nm": 17.0}, "PBEsol": {"100 T nm": 1.2, "1000 T nm": 17.0}, "LAK": {"100 T nm": 1.2, "1000 T nm": 17.0}, "HSE06": {"100 T nm": 1.1, "1000 T nm": 17.0}, "r²SCAN with spin–orbit coupling": {"100 T nm": 1.0, "1000 T nm": 12.0}}, "in_r²SCAN_at_100_T_nm": {"field along x": {"current along x": 1.7, "current along y": 3.7, "current along z": 1.7}, "field along y": {"current along x": 3.7, "current along y": 1.4, "current along z": 1.8}, "field along z": {"current along x": 1.5, "current along y": 3.0, "current along z": 0.39}}}, "Fermi_surface": {"r²SCAN": {"rho_lambda_1e-16_ohm_m2": {"along a": 30.9, "along b": 33.4, "along c": 14.3, "mean": 22.7}, "mean_speed_1e5_m_s": 4.37, "ballistic_conductance_1e15_S_m2": {"(001)": 0.413, "(100)": 0.245, "(010)": 0.241, "(110)": 0.246, "(101)": 0.413, "(011)": 0.414, "(111)": 0.411}}, "PBEsol": {"rho_lambda_1e-16_ohm_m2": {"along a": 30.5, "along b": 34.9, "along c": 14.4, "mean": 23.0}, "mean_speed_1e5_m_s": 3.89, "ballistic_conductance_1e15_S_m2": {"(001)": 0.41, "(100)": 0.247, "(010)": 0.235, "(110)": 0.247, "(101)": 0.411, "(011)": 0.41, "(111)": 0.408}}, "LAK": {"rho_lambda_1e-16_ohm_m2": {"along a": 31.0, "along b": 33.4, "along c": 14.1, "mean": 22.6}, "mean_speed_1e5_m_s": 4.54, "ballistic_conductance_1e15_S_m2": {"(001)": 0.418, "(100)": 0.246, "(010)": 0.243, "(110)": 0.246, "(101)": 0.417, "(011)": 0.418, "(111)": 0.414}}, "HSE06": {"rho_lambda_1e-16_ohm_m2": {"along a": 31.1, "along b": 33.0, "along c": 13.9, "mean": 22.3}, "mean_speed_1e5_m_s": 5.4, "ballistic_conductance_1e15_S_m2": {"(001)": 0.422, "(100)": 0.244, "(010)": 0.245, "(110)": 0.247, "(101)": 0.421, "(011)": 0.423, "(111)": 0.419}}, "r²SCAN with spin–orbit coupling": {"rho_lambda_1e-16_ohm_m2": {"along a": 31.5, "along b": 35.5, "along c": 14.3, "mean": 23.1}, "mean_speed_1e5_m_s": 4.29, "ballistic_conductance_1e15_S_m2": {"(001)": 0.41, "(100)": 0.239, "(010)": 0.228, "(110)": 0.24, "(101)": 0.41, "(011)": 0.411, "(111)": 0.407}}}, "at_0_K": {"Hall_coefficient_1e-10_m3_C": {"r²SCAN": {"equal_mean_free_paths": {"field along a": -0.276, "field along b": 0.98, "field along c": -6.41, "mean": -1.9}, "equal_relaxation_times": {"field along a": -0.607, "field along b": -0.825, "field along c": -5.33, "mean": -2.25}}}, "largest_change_of_a_component_with_finer_meshes_and_sheets_in_r²SCAN": {"equal_mean_free_paths": {"1e-10_m3_C": 0.071, "percent_of_the_largest_component": 1.1}, "equal_relaxation_times": {"1e-10_m3_C": 0.14, "percent_of_the_largest_component": 2.6}}}, "copper_calculated_likewise": {"Hall_coefficient_at_295_K_1e-10_m3_C": {"with_the_phonons'_scattering": {"r²SCAN": -0.399, "PBEsol": -0.389, "RPBE": -0.477}, "equal_mean_free_paths": {"r²SCAN": -0.357, "PBEsol": -0.358, "LAK": -0.35, "HSE06": -0.375}, "equal_relaxation_times": {"r²SCAN": -0.452, "PBEsol": -0.453, "LAK": -0.444, "HSE06": -0.472}}, "transverse_magnetoresistance_at_100_T_nm_percent": {"r²SCAN": 0.027, "PBEsol": 0.027, "LAK": 0.027, "HSE06": 0.028}}, "structure_in_r²SCAN": {"conventional_cell": {"lengths_A": [7.6724, 17.5682, 3.3407], "angles_deg": [90.0, 90.0, 90.0]}, "primitive_vectors_A": [[7.6724, 0.0, 0.0], [0.0, 17.5682, 0.0], [0.0, 0.0, 3.3407]], "fractional_sites": [["Sc", 0.0, 0.0, 0.0], ["Sc", 0.5, 0.5, 0.0], ["Sc", 0.1243, 0.4139, 0.0], ["Sc", 0.8757, 0.5861, 0.0], ["Sc", 0.3757, 0.9139, 0.0], ["Sc", 0.6243, 0.0861, 0.0], ["Sc", 0.2437, 0.7212, 0.0], ["Sc", 0.7563, 0.2788, 0.0], ["Sc", 0.2563, 0.2212, 0.0], ["Sc", 0.7437, 0.7788, 0.0], ["Rh", 0.0381, 0.306, 0.5], ["Rh", 0.9619, 0.694, 0.5], ["Rh", 0.4619, 0.806, 0.5], ["Rh", 0.5381, 0.194, 0.5], ["In", 0.0679, 0.8505, 0.5], ["In", 0.9321, 0.1495, 0.5], ["In", 0.4321, 0.3505, 0.5], ["In", 0.5679, 0.6495, 0.5], ["In", 0.2033, 0.5673, 0.5], ["In", 0.7967, 0.4327, 0.5], ["In", 0.2967, 0.0673, 0.5], ["In", 0.7033, 0.9327, 0.5]]}, "notes_on_the_results": {"doubts": ["In HSE06 the program warned of a possible lower state, with a gap or unpaired spins, though true metals can get that warning too. None was searched for.", "For a field along at least one axis, the Hall coefficient's sign depends on the scattering.", "In r²SCAN its bands' parts of the mean Hall coefficient for equal paths nearly cancel, so unequal scattering could change even its sign.", "In r²SCAN its ρλ differs 2.3-fold between directions, so a polycrystal's Hall coefficient can lie far from this mean."]}, "run_times": ["r²SCAN relaxation of the crystal, with a search for lower electronic states, in our DFT code (22 atoms): 3,662 s on 32 vCPUs (Intel Xeon).", "r²SCAN Fermi sheets at 295 K, with their orbits in a magnetic field, in our DFT code, in which at least one calculation stopped for want of memory: 724 s on 16 vCPUs (Intel Xeon).", "r²SCAN Fermi sheets at 295 K, with their orbits in a magnetic field, in our DFT code (22 atoms): 137 s on 16 vCPUs (Intel Xeon).", "r²SCAN Fermi sheets at 0 K, with their orbits in a magnetic field, in our DFT code, 2 runs (22 atoms): 105 to 113 s each on 16 vCPUs (AMD EPYC 9R45, Intel Xeon).", "PBEsol Fermi sheets at 295 K, with their orbits in a magnetic field, in our DFT code, in which at least one calculation stopped for want of memory: 230 s on 16 vCPUs (Intel Xeon).", "PBEsol Fermi sheets at 295 K, with their orbits in a magnetic field, in our DFT code (22 atoms): 119 s on 16 vCPUs (AMD EPYC).", "LAK Fermi sheets at 295 K, with their orbits in a magnetic field, in our DFT code, in which at least one calculation stopped for want of memory: 738 s on 16 vCPUs (Intel Xeon).", "LAK Fermi sheets at 295 K, with their orbits in a magnetic field, in our DFT code (22 atoms): 138 s on 16 vCPUs (Intel Xeon).", "HSE06 Fermi sheets at 295 K, with their orbits in a magnetic field, in our DFT code, in which at least one calculation stopped for want of memory: 506 s on 16 vCPUs (AMD EPYC).", "HSE06 Fermi sheets at 295 K, with their orbits in a magnetic field, in our DFT code (22 atoms): 184 s on 16 vCPUs (Intel Xeon).", "r²SCAN with spin–orbit coupling Fermi sheets at 295 K, with their orbits in a magnetic field, in our DFT code, in which at least one calculation stopped for want of memory: 1,101 s on 16 vCPUs (AMD EPYC 9755).", "r²SCAN with spin–orbit coupling Fermi sheets at 295 K, with their orbits in a magnetic field, in our DFT code (22 atoms): 214 s on 16 vCPUs (AMD EPYC).", "r²SCAN Fermi sheets at 295 K, for the sum over their triangles, in our DFT code (22 atoms): 778 s on 16 vCPUs (Intel Xeon).", "PBEsol Fermi sheets at 295 K, for the sum over their triangles, in our DFT code (22 atoms): 134 s on 16 vCPUs (Intel Xeon).", "LAK Fermi sheets at 295 K, for the sum over their triangles, in our DFT code (22 atoms): 339 s on 16 vCPUs (Intel Xeon).", "HSE06 Fermi sheets at 295 K, for the sum over their triangles, in our DFT code (22 atoms): 392 s on 16 vCPUs (Intel Xeon).", "r²SCAN with spin–orbit coupling Fermi sheets at 295 K, for the sum over their triangles, in our DFT code, in which at least one calculation stopped for want of memory: 480 s on 16 vCPUs (Intel Xeon).", "r²SCAN with spin–orbit coupling Fermi sheets at 295 K, for the sum over their triangles, in our DFT code (22 atoms): 229 s on 32 vCPUs (AMD EPYC)."]}